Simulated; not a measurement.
{"formula": "Cs3Zr2P5S18", "space_group": "Cc", "property": "refractive index and optical absorption", "method": {"name": "r²SCAN+rVV10 by independent particles, moved to HSE06's gap, without excitons, local fields, phonons or spin–orbit coupling", "program": "dft", "known_error": "In our tests on 54 crystals with direct gaps over 1.2 eV, it missed the refractive index measured below the gap by 3% on average, while Abbe numbers were about a quarter too high, and absorption near the edge was often only half the measured."}, "notes": ["The onsets share the error of HSE06's gap. In our tests on 150 semiconductors to which it gave 1 to 4 eV, HSE06 missed the measured gap by 0.3 eV on average, and was up to about 1 eV too narrow in ionic ones.", "Coordinates of k are in the reciprocal axes of the conventional cell.", "The remaining notes are on the crystal's structure and ground state.", "The gap in r²SCAN+rVV10 is typically 20 to 30% too narrow, by our tests."], "structure": {"cell": {"a": 9.337, "b": 9.934, "c": 34.021, "beta": 94.42}, "sites": [["Cs", "4a", 0, 0.0974, 0], ["Cs", "4a", 0.0093, 0.3961, 0.205], ["Cs", "4a", 0.4231, 0.1349, 0.891], ["Zr", "4a", 0.0641, 0.0829, 0.7909], ["Zr", "4a", 0.4548, 0.2948, 0.0997], ["P", "4a", 0.0303, 0.2432, 0.8752], ["P", "4a", 0.0373, 0.1453, 0.6948], ["P", "4a", 0.0937, 0.2769, 0.5152], ["P", "4a", 0.1607, 0.4667, 0.0806], ["P", "4a", 0.2401, 0.1945, 0.3104], ["S", "4a", 0.0232, 0.1841, 0.3052], ["S", "4a", 0.0355, 0.0413, 0.8666], ["S", "4a", 0.1058, 0.3193, 0.9259], ["S", "4a", 0.1192, 0.3146, 0.8266], ["S", "4a", 0.1317, 0.4918, 0.5191], ["S", "4a", 0.1495, 0.2533, 0.7383], ["S", "4a", 0.158, 0.1092, 0.6485], ["S", "4a", 0.1636, 0.2648, 0.0869], ["S", "4a", 0.1631, 0.2252, 0.4641], ["S", "4a", 0.1917, 0.1822, 0.5629], ["S", "4a", 0.2946, 0.3592, 0.2798], ["S", "4a", 0.3025, 0.2075, 0.3715], ["S", "4a", 0.3202, 0.0172, 0.291], ["S", "4a", 0.3576, 0.4617, 0.6004], ["S", "4a", 0.3622, 0.2535, 0.1708], ["S", "4a", 0.3828, 0.2475, 0.0242], ["S", "4a", 0.4858, 0.4722, 0.7227], ["S", "4a", 0.4959, 0.0384, 0.11]], "relaxed_in": "r²SCAN+rVV10", "starting_structure": "a measured one from the Crystallography Open Database"}, "values": {"refractive_index_at_long_wavelengths": 2.19, "electronic_permittivity": 4.78, "refractive_index_at_589_nm": 2.3, "refractive_index_at_589_nm_by_polarisation": {"perpendicular to the bc plane": 2.25, "along b": 2.26, "along c": 2.4}, "birefringence_at_long_wavelengths": 0.114, "birefringence_at_589_nm": 0.151, "abbe_number": 12, "onset_of_direct_absorption_at_1_per_μm_eV": 3.0, "onset_above_band_gap_eV": 0.09, "onset_of_direct_absorption_at_10_per_μm_eV": 3.54, "direct_absorption_at_589_nm_per_μm": 0, "efficiency_of_an_ideal_solar_cell_0.5_μm_thick_by_direct_absorption_percent": 4.7}, "ground_state": {"method": "r²SCAN+rVV10", "program": "dft", "energy_above_hull_meV_per_atom": 0, "magnetic_order": "none"}, "notes_on_the_results": {"notes": ["Every transition is moved up by 0.68 eV, which makes the least direct gap 2.93 eV, as in HSE06. That is also its band gap, to within 0.02 eV.", "The transition across r²SCAN+rVV10's least direct gap, at the zone-boundary point k = (0.5, 0.5, −0.5), is weak: its Kane energy 2|p|²/m is 0.04 eV, as a mean over polarisations. That is summed over the 2 transitions within about 0.03 eV of the lowest. The first transition at that point whose mean Kane energy is 1 eV or more lies 0.96 eV higher.", "Some polarisation reaches 1 per μm at 2.96 eV, and at 3.25 eV all of them do, a spread of 0.29 eV. The first polarisation lies nearly perpendicular to the ab plane and the last along a, 78° apart.", "Up to 10 eV, the mean ε₂, smoothed by 0.1 eV, has peaks of 3.0 at 3.9 eV and 5.5 at 8.2 eV.", "Sunlight (AM1.5G) offers 2.4 mA/cm² above the band gap of 2.91 eV, of which a film 500 nm thick on a mirror, with no reflection at its front, absorbs 1.9. With only the radiative loss of a perfect absorber with that gap, a film's efficiency would be 4.7%."]}, "run_times": {"this_property": ["HSE06 single point with band energies (56 atoms, 9 k-points, bands at 5 k-points): 1.7 min on 32 vCPUs (AMD EPYC).", "r²SCAN+rVV10 single point with independent-particle optics (56 atoms, 15 k-points, 481 bands, k·p interpolation between the k-points): 2.0 min on 16 vCPUs (AMD EPYC).", "r²SCAN+rVV10 single point with independent-particle optics (56 atoms, 15 k-points, 1 k-point for the optics, 121 empty bands): 2.3 min on 16 vCPUs (AMD EPYC).", "Together these used 2.1 vCPU-hours."]}}